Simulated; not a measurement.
{"formula": "C14H15BrINO2", "space_group": "P-1", "property": "orbital make-up of the electronic states", "method": {"name": "r²SCAN+rVV10, with Löwdin's projections of the states", "program": "our DFT code", "known_error": "In our tests on 61 crystals, our DFT code and VASP agreed within 0.05 eV on a centre and 1 point on a share nine times in ten, but another choice of orbitals often changes a share by 10 to 60% of itself, and typically moves a centre by 0.1 eV, or by 0.3 for an early metal's d and 0.7 for a metal's p."}, "notes": ["Our DFT code projects the states on free atoms' orbitals, made orthogonal by Löwdin's method, and our own script averages over energy, so counts and shares are approximate.", "A shell's centre is the mean energy of the middle 80% of its filled states, over all its element's atoms, and its marks are the means around their 10% and 90% points. Its count includes its share of the bonds, so a formally empty shell has one too.", "Energies are from the valence-band top, and states are counted down to −12 eV. A shell may have gaps between its marks, so its centre is a mean and needn't be a level. Weight in a distant band can pull a mark far out, and the centre too.", "The shares of the highest filled and the lowest empty state are means over any states that are degenerate with them. Those within 0.3 eV can differ, since a flatter band nearby can outweigh that state.", "The rest of the states lies in shells that aren't named, such as most elements' outer s, or in no orbital, as between the atoms.", "These states are calculated without spin–orbit coupling, which would split Br 4p and I 5p.", "The remaining notes are on the crystal's structure and ground state.", "In a crystal of molecules, the gap in r²SCAN+rVV10 was typically 35 to 45% narrower than by G₀W₀ in our tests."], "caution": "Some of these results are doubtful; see the notes after them.", "values": {"filled_shells": {"C 2p": {"electrons_per_atom": 2.8, "centre_eV": -5.44, "lower_mark_eV": -9.6, "upper_mark_eV": -2.1}, "H 1s": {"electrons_per_atom": 0.7, "centre_eV": -5.95, "lower_mark_eV": -10.5, "upper_mark_eV": -3.0}, "O 2p": {"electrons_per_atom": 4.5, "centre_eV": -4.45, "lower_mark_eV": -8.7, "upper_mark_eV": -1.6}, "N 2p": {"electrons_per_atom": 3.6, "centre_eV": -6.47, "lower_mark_eV": -10.6, "upper_mark_eV": -1.0}, "I 5p": {"electrons_per_atom": 4.9, "centre_eV": -2.2, "lower_mark_eV": -5.0, "upper_mark_eV": -1.0}, "Br 4p": {"electrons_per_atom": 5.0, "centre_eV": -3.13, "lower_mark_eV": -6.0, "upper_mark_eV": -1.8}}, "shares_within_0.3_eV_of_the_valence_band_top_percent": {"C 2p": 60, "N 2p": 20, "O 2p": 8, "H 1s": 6, "I 5p": 4, "the rest": 2}, "shares_within_0.3_eV_of_the_conduction_band_bottom_percent": {"C 2p": 77, "O 2p": 12, "H 1s": 4, "N 2p": 1, "I 5p": 1, "the rest": 5}, "shares_of_the_highest_filled_state_percent": {"C 2p": 58, "N 2p": 22, "O 2p": 8, "H 1s": 7, "I 5p": 2, "Br 4p": 1, "the rest": 1}, "shares_of_the_lowest_empty_state_percent": {"C 2p": 78, "O 2p": 13, "H 1s": 4, "N 2p": 1, "the rest": 4}}, "structure": {"cell": {"a": 7.184, "b": 7.86, "c": 12.768, "alpha": 72.37, "beta": 85.82, "gamma": 87.94}, "sites": [["C", "2i", 0.0023, 0.2929, 0.3577], ["C", "2i", 0.0141, 0.6596, 0.8708], ["C", "2i", 0.0593, 0.7492, 0.3426], ["C", "2i", 0.1001, 0.7015, 0.4512], ["C", "2i", 0.111, 0.1615, 0.6969], ["C", "2i", 0.1384, 0.2563, 0.185], ["C", "2i", 0.1473, 0.2318, 0.2967], ["C", "2i", 0.1503, 0.6189, 0.7], ["C", "2i", 0.1555, 0.5983, 0.8112], ["C", "2i", 0.2186, 0.7102, 0.2703], ["C", "2i", 0.2547, 0.9654, 0.9754], ["C", "2i", 0.2888, 0.6136, 0.4678], ["C", "2i", 0.2825, 0.0212, 0.8518], ["C", "2i", 0.3663, 0.6163, 0.3514], ["H", "2i", 0.022, 0.6444, 0.9574], ["H", "2i", 0.1373, 0.199, 0.5009], ["H", "2i", 0.1308, 0.8842, 1.005], ["H", "2i", 0.1767, 0.6275, 0.221], ["H", "2i", 0.2399, 0.0816, 1.0054], ["H", "2i", 0.2528, 0.209, 0.1406], ["H", "2i", 0.2646, 0.5673, 0.6587], ["H", "2i", 0.2712, 0.8346, 0.2115], ["H", "2i", 0.2777, 0.4774, 0.524], ["H", "2i", 0.3024, 0.9068, 0.8205], ["H", "2i", 0.3784, 0.6869, 0.5045], ["H", "2i", 0.3756, 0.8867, 0.0111], ["H", "2i", 0.3938, 0.4808, 0.348], ["H", "2i", 0.4035, 0.1073, 0.8219], ["H", "2i", 0.4984, 0.6868, 0.3312], ["O", "2i", 0.1176, 0.1193, 0.8071], ["O", "2i", 0.2412, 0.1253, 0.638], ["N", "2i", 0.0182, 0.2641, 0.4691], ["I", "2i", 0.3879, 0.0999, 0.3667], ["Br", "2i", 0.3691, 0.487, 0.8852]], "relaxed_in": "r²SCAN+rVV10", "starting_structure": "a measured one from the Crystallography Open Database"}, "ground_state": {"method": "r²SCAN+rVV10", "program": "our DFT code", "energy_above_hull_meV_per_atom": 217, "magnetic_order": "none"}, "notes_on_the_results": {"notes": ["What a shell has below the lowest energy that is counted, as in the 2s bands of N, O and F, is left out, so its count can be short. That limit may run through a band here, so the marks and centres of H 1s and N 2p may depend on it."]}, "run_times": {"this_property": ["Our DFT code, r²SCAN+rVV10 single point with density of states (68 atoms, 48 k-points, 320-point k-mesh for the density of states): 4.5 min on 16 vCPUs (Intel Xeon)."]}}